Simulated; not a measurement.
{"formula": "C14H26Mo2N3NaO17", "space_group": "P1", "property": "orbital make-up of the electronic states", "method": {"name": "r²SCAN+U+rVV10 (U = 2.7 eV on Mo), with Löwdin's projections of the states", "program": "our DFT code", "known_error": "In our tests on eleven compounds of Cr to Ni, VASP's U, which acts on other orbitals than our DFT code's, gave the d states 1 to 9 points more of the valence edge, in one made the lowest empty state another band's, and moved the d states' centre up by up to 0.4 eV and the anion's p down by up to 0.6 in the five where those were compared, while another choice of orbitals often changes a share by 10 to 60% of itself."}, "notes": ["Our DFT code projects the states on free atoms' orbitals, made orthogonal by Löwdin's method, and our own script averages over energy, so counts and shares are approximate.", "A shell's centre is the mean energy of the middle 80% of its filled states, over all its element's atoms, and its marks are the means around their 10% and 90% points. Its count includes its share of the bonds, so a formally empty shell has one too.", "What a shell has below the lowest energy that is counted, as in the 2s bands of N, O and F, is left out, so its count can be short.", "Energies are from the valence-band top, and states are counted down to −12 eV. A shell may have gaps between its marks, so its centre is a mean and needn't be a level. Weight in a distant band can pull a mark far out, and the centre too.", "The U lowers the filled states of the shell that it acts on and raises the empty ones, so these figures depend on its size.", "The shares of the highest filled and the lowest empty state are means over any states that are degenerate with them. Those within 0.3 eV can differ, since a flatter band nearby can outweigh that state.", "The rest of the states lies in shells that aren't named, such as most elements' outer s, or in no orbital, as between the atoms. Most metals' empty p shells aren't projected on, so their neighbours' counts and shares take in part of that weight.", "The remaining notes are on the crystal's structure and ground state.", "A U works against bonds between atoms of Mo or W, and favours moments in their place. There are such bonds in this crystal, whose energy above the hull may therefore be much too high, unless the competing phases have them too.", "r²SCAN+U+rVV10 can choose the wrong magnetic order, or give one to a crystal that really has none."], "caution": "The crystal's structure or ground state is in some doubt; see the notes after the results.", "structure": {"cell": {"a": 7.416, "b": 7.636, "c": 10.782, "alpha": 71.83, "beta": 75.94, "gamma": 83.44}, "sites": [["Na", "1a", -0.0007, -0.0076, -0.0061], ["Mo", "1a", 0.7781, 0.5606, 0.2988], ["Mo", "1a", 0.8659, 0.6212, 0.4974], ["C", "1a", 0.3604, 0.5538, 0.2917], ["C", "1a", 0.3701, 0.9873, 0.1167], ["C", "1a", 0.4186, 0.3523, 0.3298], ["C", "1a", 0.4736, 0.283, 0.5516], ["C", "1a", 0.4871, 0.8615, 0.2073], ["C", "1a", 0.4959, 0.5402, 0.715], ["C", "1a", 0.5552, 0.6432, 0.0681], ["C", "1a", 0.5665, 0.7237, 0.7057], ["C", "1a", 0.5909, 0.2527, 0.6544], ["C", "1a", 0.6733, 0.1456, 0.3872], ["C", "1a", 0.713, 0.7557, 0.9712], ["C", "1a", 0.7517, 0.3472, 0.789], ["C", "1a", 0.7969, 0.1899, 0.2476], ["C", "1a", 0.9602, 0.3618, 0.7468], ["O", "1a", 0.021, 0.7917, 0.423], ["O", "1a", 0.0271, 0.4707, 0.6311], ["O", "1a", 0.0573, 0.2754, 0.8266], ["O", "1a", 0.0783, 0.0647, 0.5397], ["O", "1a", 0.1014, 0.8749, 0.7959], ["O", "1a", 0.1678, 0.4037, 0.0008], ["O", "1a", 0.2692, 0.9383, 0.0612], ["O", "1a", 0.3886, 0.16, 0.1095], ["O", "1a", 0.4683, 0.8281, 0.7641], ["O", "1a", 0.6423, 0.68, 0.4285], ["O", "1a", 0.7203, 0.9208, 0.9542], ["O", "1a", 0.7314, 0.7614, 0.6345], ["O", "1a", 0.8378, 0.6588, 0.9083], ["O", "1a", 0.8459, 0.0746, 0.1877], ["O", "1a", 0.846, 0.3601, 0.1977], ["O", "1a", 0.9113, 0.7071, 0.1647], ["O", "1a", 0.927, 0.4143, 0.4236], ["N", "1a", 0.5208, 0.6666, 0.2048], ["N", "1a", 0.5677, 0.3142, 0.4075], ["N", "1a", 0.6538, 0.4174, 0.6771], ["H", "1a", 0.0228, 0.1843, 0.4978], ["H", "1a", 0.0506, 0.404, 0.0667], ["H", "1a", 0.0554, 0.9781, 0.4959], ["H", "1a", 0.0898, 0.9534, 0.7064], ["H", "1a", 0.1311, 0.3713, 0.9296], ["H", "1a", 0.2348, 0.8397, 0.7901], ["H", "1a", 0.2453, 0.5796, 0.2402], ["H", "1a", 0.2945, 0.2496, 0.0619], ["H", "1a", 0.2993, 0.269, 0.3889], ["H", "1a", 0.3135, 0.6008, 0.3803], ["H", "1a", 0.3698, 0.3949, 0.5572], ["H", "1a", 0.3949, 0.1577, 0.5817], ["H", "1a", 0.4027, 0.5691, 0.6461], ["H", "1a", 0.4148, 0.4794, 0.816], ["H", "1a", 0.4166, 0.8579, 0.3095], ["H", "1a", 0.4298, 0.6867, 0.0282], ["H", "1a", 0.4708, 0.3058, 0.2414], ["H", "1a", 0.5045, 0.1744, 0.7494], ["H", "1a", 0.5806, 0.0353, 0.4025], ["H", "1a", 0.5885, 0.4982, 0.0769], ["H", "1a", 0.6188, 0.9257, 0.1867], ["H", "1a", 0.7142, 0.1638, 0.6354], ["H", "1a", 0.7086, 0.4301, 0.8583], ["H", "1a", 0.7172, 0.2053, 0.8457], ["H", "1a", 0.7617, 0.0935, 0.4594], ["H", "1a", 0.9484, 0.7407, 0.8531]], "relaxed_in": "r²SCAN+U+rVV10 (U = 2.7 eV on Mo)", "starting_structure": "a measured one from the Crystallography Open Database"}, "values": {"filled_shells": {"Mo 4d": {"electrons_per_atom": 3.7, "centre_eV": -3.77, "lower_mark_eV": -6.4, "upper_mark_eV": -0.3}, "C 2p": {"electrons_per_atom": 2.5, "centre_eV": -5.65, "lower_mark_eV": -8.7, "upper_mark_eV": -2.7}, "O 2p": {"electrons_per_atom": 4.7, "centre_eV": -3.69, "lower_mark_eV": -7.6, "upper_mark_eV": -1.3}, "N 2p": {"electrons_per_atom": 3.4, "centre_eV": -4.87, "lower_mark_eV": -8.9, "upper_mark_eV": -1.2}, "H 1s": {"electrons_per_atom": 0.6, "centre_eV": -5.82, "lower_mark_eV": -9.5, "upper_mark_eV": -2.7}}, "shares_within_0.3_eV_of_the_valence_band_top_percent": {"Mo 4d": 56, "O 2p": 38, "C 2p": 2, "N 2p": 1, "H 1s": 1, "the rest": 3}, "shares_within_0.3_eV_of_the_conduction_band_bottom_percent": {"Mo 4d": 67, "O 2p": 25, "C 2p": 3, "N 2p": 1, "H 1s": 1, "the rest": 3}, "shares_of_the_highest_filled_state_percent": {"Mo 4d": 55, "O 2p": 38, "C 2p": 2, "N 2p": 1, "H 1s": 1, "the rest": 3}, "shares_of_the_lowest_empty_state_percent": {"Mo 4d": 67, "O 2p": 24, "C 2p": 5, "H 1s": 1, "N 2p": 1, "the rest": 4}}, "ground_state": {"method": "r²SCAN+U+rVV10", "program": "our DFT code", "energy_above_hull_meV_per_atom": 161, "magnetic_order": "ferrimagnetic"}, "notes_on_the_results": {"notes": ["The remaining notes are on the crystal's structure and ground state.", "Where a spin is spread over several atoms, as here, the gap in r²SCAN+U+rVV10 was mostly from a tenth to nearly all of HSE06's in our tests."]}, "run_times": {"this_property": ["Our DFT code, r²SCAN+U+rVV10 single point with density of states (63 atoms, 48 k-points, 384-point k-mesh for the density of states, spin-polarised): 14 min on 16 vCPUs (AMD EPYC)."]}}